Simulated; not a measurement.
{"formula": "NaRuMo2O8", "space_group": "C2/m", "property": "relaxed structure and formation energy", "method": {"name": "r²SCAN+U (U = 2.7 eV on Mo)", "program": "dft", "known_error": "On oxides and halides with a U in our tests, it missed measured formation enthalpies by 0.03 eV per atom and volumes by 1% on average. Its competing phases and elements may have used any of our builds. Put on one zero, their energies agreed within 0.13 meV per atom in nine of ten, but about one magnetic run in fifty ended in another state."}, "notes": ["A learned potential took the relaxation's first steps, and DFT finished it. No distortion of lower symmetry was looked for, except any that an order of spins or orbitals brings, so the crystal may be unstable against one.", "The hull is built from a list of measured and predicted phases of these elements, in the same method. Most of those were relaxed by a learned potential and then loosely by DFT, which in a few left the potential's cell as it was.", "The energies of the metals with a U, and of O₂, F₂ and Cl₂, each have a shift that is fitted to measured formation enthalpies.", "A label such as O1 counts that element's sites, in the structure's order.", "Through its 6 O, Na shares edges with 2 Ru, and corners with 6 Mo. Through its 6 O, Ru shares edges with 2 Na, and corners with 6 Mo. Through its 4 O, Mo shares corners with 3 Na and 3 Ru.", "The formation energy is relative to bcc Na, hcp Ru, Mo's fitted energy and O₂'s fitted energy.", "Our list of phases has no other structure of this formula, so none was compared.", "The calculation leaves out spin–orbit coupling, which is strong on Ru, and can change or remove the moments, and with them the order and any gap.", "r²SCAN+U can choose the wrong magnetic order, or give one to a crystal that really has none."], "caution": "Some of these results are doubtful; see the notes after them.", "structure": {"cell": {"a": 9.001, "b": 5.767, "c": 6.752, "beta": 91.94}, "sites": [["Na", "2a", 0, 0, 0], ["Ru", "2c", 0, 0, 0.5], ["Mo", "4i", 0.3524, 0, 0.2667], ["O", "4i", 0.2184, 0, 0.4499], ["O", "4i", 0.267, 0, 0.0362], ["O", "8j", 0.0302, 0.2433, 0.7099]], "relaxed_in": "r²SCAN+U (U = 2.7 eV on Mo)", "before_relaxation": {"source": "a calculated one from the Open Quantum Materials Database", "space_group": "P-3m1", "cell": {"a": 5.712, "c": 6.146}, "sites": [["Na", "1a", 0, 0, 0], ["Ru", "1b", 0, 0, 0.5], ["Mo", "2d", "1/3", "2/3", 0.214], ["O", "2d", "1/3", "2/3", 0.9296], ["O", "6i", 0.1601, 0.8399, 0.3058]]}}, "values": {"formation_energy_eV_per_atom": -1.798, "energy_above_hull_meV_per_atom": 59, "band_gap_eV": 0.45, "gap_is_direct": false, "least_direct_gap_eV": 0.53, "density_g_per_cm3": 4.21, "volume_Å3_per_atom": 14.6, "magnetic_order": "ferromagnetic", "kind_of_order_is_decided_in_this_method": false, "net_moment_μB_per_formula_unit": 1.0, "dimensions_of_bonding": 3, "is_polar": false, "nearest_neighbours_Å": {"Mo–O": 1.71, "Ru–O": 2.01, "Na–O": 2.41}, "neighbours": {"Na": "6 O (2 at 2.41 and 4 at 2.43 Å) [NaO₆ octahedron, angles 70 to 110°]", "Ru": "6 O at 2.01 Å [RuO₆ octahedron]", "Mo": "4 O (1 at 1.71, 1 at 1.76 and 2 at 1.82 Å) [MoO₄ tetrahedron]", "O1": "1 Mo at 1.76 Å and 1 Ru at 2.01 Å (Mo–O–Ru 145°)", "O2": "1 Mo at 1.71 Å and 1 Na at 2.41 Å", "O3": "1 Mo at 1.82 Å, 1 Ru at 2.01 Å (Mo–O–Ru 134°) and 1 Na at 2.43 Å"}, "shortest_distances_of_other_pairs_Å": {"Na–Ru": 3.38, "Ru–Mo": 3.52, "Na–Mo": 3.59}, "lowest_mixture_of_other_formulas": [{"formula": "Na2Mo2O7", "space_group": "Cmce", "share_of_atoms": 0.393, "formation_energy_eV_per_atom": -2.091, "structure_is_from": "the Materials Project"}, {"formula": "NaMo6O17", "space_group": "P2_1/m", "share_of_atoms": 0.286, "formation_energy_eV_per_atom": -1.982, "structure_is_from": "the Materials Project"}, {"formula": "RuO2", "space_group": "P4_2/mnm", "share_of_atoms": 0.25, "formation_energy_eV_per_atom": -1.292, "structure_is_from": "the Materials Project"}, {"formula": "MoO2", "space_group": "P4_2/mnm", "share_of_atoms": 0.071, "formation_energy_eV_per_atom": -2.052, "structure_is_from": "the Materials Project"}], "energy_above_that_mixture_meV_per_atom": 59}, "notes_on_the_results": {"notes": ["Another state ties with parallel spins, which are shown by convention.", "The crystal's relaxation moved far from the starting structure.", "The crystal's relaxation began in space group P-3m1 with 12 atoms in the primitive cell, and didn't keep that symmetry.", "The magnetic order is undecided, since the lowest states are too close to rank with confidence.", "The starting structure's symmetry leaves electrons in a partly filled degenerate level, so strains that split it were tried too, and led to this state.", "Occupations of the d shells' natural orbitals, out of 1 for each spin, with U = 2.7 eV on Mo: Mo, 0.42, 0.41 × 2, 0.38 × 2 in both spins.", "The band gap is indirect, from a point near k = (0.43, 0, −0.43) to Γ. Both edges of the gap belong to the minority spin. The least direct gap within one spin lies at a point near k = (0.37, 0, −0.34). Here k is in the reciprocal axes of the conventional cell.", "The crystal has moments on Ru, which has no U, and in our tests on such compounds the gap in r²SCAN+U was typically a third of HSE06's."]}, "run_times": {"relaxation_and_ground_state": ["The learned potential PET-MAD, first guess at the structure, which DFT may not use (12 atoms): 21 s on 4 vCPUs (AMD EPYC).", "r²SCAN+U single point, 23 runs (12 atoms): from 11 s (5×5×5 k-mesh, light settings) to 51 s (100 k-points, spin-polarised, light settings) on 4 vCPUs (Intel Xeon), summing to 8.4 min.", "r²SCAN+U single point, 19 runs (spin-polarised): from 7 s (24 atoms, 75 k-points, light settings) to 75 s (48 atoms, 72 k-points, light settings) on 16 vCPUs (Intel Xeon), summing to 6.7 min.", "r²SCAN+U relaxation, 6 runs (spin-polarised): from 20 s (12 atoms, 288 k-points, 6 steps) to 78 s (12 atoms, 240 k-points, 19 steps) on 16 vCPUs (Intel Xeon), summing to 4.2 min.", "r²SCAN+U single point with band energies, 3 runs (12 atoms, 240 k-points, spin-polarised): from 11 s (bands at 10 k-points) to 21 s (bands at 42 k-points) on 16 vCPUs (Intel Xeon), summing to 53 s.", "Together these used 3.7 vCPU-hours."]}}